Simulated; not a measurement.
{"formula": "ScCo2Ga3", "space_group": "Cmcm", "property": "magnetic ordering temperature, exchange couplings and magnons", "method": {"name": "r²SCAN linear response, with a classical Monte Carlo", "program": "The DFT code and UppASD 6.0.2"}, "notes": ["The spins are turned slightly, with all the electrons free to relax, and the energy is mapped on E = −Σ J e·e over pairs of unit vectors, so a positive J favours parallel spins.", "The model leaves out anisotropy, which can hold a collinear order against a small gain.", "The Curie–Weiss temperature is much rougher than an ordering temperature, and can have the wrong sign where couplings compete.", "A coupling's neighbours are the number of such pairs that an atom of its first site has, on average.", "The remaining notes are on the crystal's structure and ground state.", "r²SCAN puts the magnetic metals Cr, Fe and Co too low in energy beside many of their compounds, so one that has been made can seem unstable, most of all where that element is among its competing phases."], "caution": "Some of these results are doubtful; see the notes after them.", "values": {"neel_temperature_K": null, "mean_field_temperature_K": null, "curie_weiss_temperature_K": -167, "model_keeps_the_order": false, "magnon_bandwidth_meV": null, "mean_spins_with_what_they_induce_μB": {"Co": 0.5}, "chief_couplings": [{"pair": "Co–Co", "distance_Å": 2.62, "neighbours": 2, "spins": "opposed", "J_meV": -12.4}, {"pair": "Co–Co", "distance_Å": 3.86, "neighbours": 2, "spins": "opposed", "J_meV": -8.5}, {"pair": "Co–Co", "distance_Å": 3.99, "neighbours": 1, "spins": "opposed", "J_meV": -1.7}, {"pair": "Co–Co", "distance_Å": 4.67, "neighbours": 4, "spins": "parallel", "J_meV": 1.7}, {"pair": "Co–Co", "distance_Å": 4.77, "neighbours": 2, "spins": "parallel", "J_meV": 3.8}, {"pair": "Co–Co", "distance_Å": 5.25, "neighbours": 2, "spins": "parallel", "J_meV": -4.6}]}, "structure": {"cell": {"a": 8.69, "b": 7.69, "c": 5.248}, "sites": [["Sc", "4c", 0, 0.1212, 0.25], ["Co", "8e", 0.2707, 0, 0], ["Ga", "4c", 0, 0.4971, 0.25], ["Ga", "8g", 0.1712, 0.773, 0.25]], "relaxed_in": "r²SCAN", "starting_structure": "a calculated one from the Alexandria database"}, "ground_state": {"method": "r²SCAN", "program": "dft", "energy_above_hull_meV_per_atom": 75, "magnetic_order": "antiferromagnetic"}, "notes_on_the_results": {"notes": ["The state that began with all its spins parallel has lost its moments, and lies 4.7 meV per spin above this order in r²SCAN, which is far less than parallel spins do in the model. So its spins don't follow the model, and none of these values can be relied on.", "In this calculation it is a metal.", "All of one atom's couplings add up to: Co +50.5 meV. In such a sum each counts as positive where it favours this order. The model fades them out between 12 and 24 Å, and each sum is of the faded ones, though the chief couplings are given whole. In the model, parallel spins lie 47 meV per spin above this order, with the structure held.", "Cooled in UppASD, the model ends in a spiral or canted state, 3.9 meV per spin below this order. That gain is 13.4% of the cooled state's energy. In that state the Co–Co pairs at 8.69 Å that are parallel in this order have a mean cosine of −0.65, and the Co–Co pairs at 11.15 Å that are opposed in this order have a mean cosine of +0.88.", "In a classical Monte Carlo (UppASD) the cooled state orders at 168 K, against 225 K in mean field. Since that state isn't the collinear order that was calculated, neither of its temperatures is given as a value. Couplings from small turns may not hold so far from the calculated order, so they suggest only that turning some spins would lower it. Moments this small change their size as they turn, which the model leaves out, so the temperatures may be wrong by a factor of two or more.", "The response is on a k-mesh of 686 points, with a smearing of 0.1 eV.", "A metal's distant couplings converge slowly. In our test on 142 metals of up to 16 atoms, by the force theorem, a k-mesh 1.5 times as fine, with the couplings faded out by 36 Å, changed the mean-field temperature by a median 1%. It changed those stiffnesses and magnon speeds that we would give as values by a median 3%, and one in ten by over 14%, and it reversed the order's stability against small turns in 9 of the metals.", "The remaining notes are on the crystal's structure and ground state.", "DFT often gives a metal weak moments that the real one lacks, so this one's may not be real."]}, "run_times": {"this_property": ["r²SCAN single point (12 atoms, 105 k-points, spin-polarised, light settings): 24 s on 4 vCPUs (AMD EPYC).", "r²SCAN single point with exchange couplings (12 atoms, 686 k-points, spin-polarised): 24 min on 16 vCPUs (Intel Xeon).", "UppASD, classical Heisenberg Monte Carlo temperature scan with the model's ground state (4 spins and 2,696 couplings per cell, supercells of some thousands of spins): 6.7 min on 4 vCPUs (Intel Xeon).", "Together these used 6.8 vCPU-hours."]}}